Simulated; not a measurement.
{"formula": "CaPuF6", "space_group": "Fm-3m", "property": "relaxed structure and formation energy", "method": {"name": "r²SCAN", "program": "dft", "known_error": "On compounds of Pa to Cm in our tests, with or without rVV10, it missed over 50 measured formation enthalpies by 0.07 to 0.08 eV per atom and 147 volumes by 2.2% on average."}, "notes": ["A learned potential took the relaxation's first steps, and DFT finished it. No distortion of lower symmetry was looked for, except any that an order of spins or orbitals brings, so the crystal may be unstable against one.", "The values with spin–orbit coupling rest on a further run, with no atom moved and the spins started along c. All the others leave it out. With Pa to Cm we haven't tested the coupling's effect on the formation energy against measurement, and it can differ much between functionals and between programs.", "The hull is built from a list of measured and predicted phases of these elements, in the same method. Most of those were relaxed by a learned potential and then loosely by DFT, which in a few left the potential's cell as it was.", "In our tests the cohesive energies of Th to Cm missed by up to 1 eV per atom.", "The density takes Pu's mass number as 244.", "The formation energy is relative to fcc Ca, distorted δ-Pu (not its usual form, antiferromagnetic in r²SCAN, unlike the real metal) and F₂ molecules.", "Our list of phases has no other structure of this formula, so none was compared.", "A partly filled 5f shell has several states in r²SCAN, and a calculation can end in one that is up to 0.1 eV per atom above the lowest, with another gap and another ranking of the magnetic orders.", "The moments on plutonium are the spins alone, without the orbital moment, which opposes the spin and is usually as large or larger. The real moments on plutonium, and their order, may be quite different, or they may vanish.", "Plutonium has no stable isotope, so this crystal is radioactive.", "r²SCAN can choose the wrong magnetic order, or give one to a crystal that really has none."], "caution": "Some of these results are doubtful; see the notes after them.", "structure": {"cell": {"a": 8.802}, "sites": [["Ca", "4a", 0, 0, 0], ["Pu", "4b", 0.5, 0.5, 0.5], ["F", "24e", 0.2558, 0, 0]], "relaxed_in": "r²SCAN", "before_relaxation": {"source": "a calculated one from the Open Quantum Materials Database", "left_out_as_compressed": true, "compared_with": "the relaxed cell, which is over 3% larger"}}, "values": {"formation_energy_eV_per_atom": -3.939, "energy_above_hull_meV_per_atom": 88, "cohesive_energy_eV_per_atom": 5.26, "band_gap_eV": 1.18, "gap_is_direct": true, "least_direct_gap_eV": 1.18, "density_g_per_cm3": 3.88, "volume_Å3_per_atom": 21.31, "magnetic_order": "ferromagnetic", "kind_of_order_is_decided_in_this_method": false, "net_moment_μB_per_formula_unit": 4.0, "formation_energy_with_spin_orbit_eV_per_atom": -3.977, "band_gap_with_spin_orbit_eV": 1.33, "dimensions_of_bonding": 3, "is_polar": false, "nearest_neighbours_Å": {"Pu–F": 2.15, "Ca–F": 2.25}, "neighbours": {"Ca": "6 F at 2.25 Å [CaF₆ octahedron]", "Pu": "6 F at 2.15 Å [PuF₆ octahedron]", "F": "1 Pu at 2.15 Å and 1 Ca at 2.25 Å"}, "lowest_mixture_of_other_formulas": [{"formula": "PuF4", "space_group": "C2/c", "share_of_atoms": 0.625, "formation_energy_eV_per_atom": -3.897, "structure_is_from": "the Materials Project"}, {"formula": "CaF2", "space_group": "Fm-3m", "share_of_atoms": 0.375, "formation_energy_eV_per_atom": -4.245, "structure_is_from": "the Materials Project"}], "energy_above_that_mixture_meV_per_atom": 88}, "notes_on_the_results": {"notes": ["Another state ties with parallel spins, which are shown by convention.", "The lowest orders that were compared lie within 1 meV per magnetic atom of each other, so in this method the crystal would order only below about 10 K, if at all, unless other pairs of spins couple more strongly.", "Through its 6 F, Ca shares corners with 6 Pu. Through its 6 F, Pu shares corners with 6 Ca.", "The relaxed crystal is itself among the listed phases, one from OQMD.", "The magnetic order is undecided, since the lowest states are too close to rank with confidence.", "A distortion to a lower symmetry strains the crystal by up to 1.1%, which is averaged out in the structure that is given.", "The band gap is direct, at L. Both edges of the gap belong to the majority spin. The valence bands are as high at X, to within 0.01 eV. r²SCAN puts the filled 5f levels of plutonium too high and the empty ones too low, so the real gap may be much wider than r²SCAN's, as it was by 1.5 to 2 eV in our tests of three dioxides."]}, "run_times": {"relaxation_and_ground_state": ["The learned potential PET-OMat, first guess at the structure, which DFT may not use (8 atoms): 16 s on 4 vCPUs (AMD EPYC).", "r²SCAN single point, 9 runs (spin-polarised): from 9 s (8 atoms, 4×4×4 k-mesh, light settings) to 2.3 min (16 atoms, 108 k-points) on 4 vCPUs (Intel Xeon), summing to 7.1 min.", "r²SCAN relaxation (8 atoms, 4×4×4 k-mesh, spin-polarised, 4 steps): 29 s on 4 vCPUs (Intel Xeon).", "r²SCAN relaxation (16 atoms, 108 k-points, spin-polarised, 5 steps): 52 s on 16 vCPUs (AMD EPYC).", "r²SCAN single point with band energies (8 atoms, 6×6×6 k-mesh, bands at 61 k-points, spin-polarised): 12 s on 16 vCPUs (AMD EPYC).", "r²SCAN single point with band energies, 2 runs (8 atoms, spin-polarised): 20 s (50 k-points, bands at 13 k-points) and 52 s (6×6×6 k-mesh, bands at 36 k-points) on 4 vCPUs (Intel Xeon).", "r²SCAN+SOC single point with band energies (8 atoms, 50 k-points, bands at 13 k-points): 3.2 min on 4 vCPUs (Intel Xeon).", "r²SCAN+SOC single point with band energies (8 atoms, 50 k-points, with a search for the band edges over many further k-points): 2.7 min on 16 vCPUs (Intel Xeon).", "Together these used 1.8 vCPU-hours."]}}